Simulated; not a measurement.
{"formula": "CdSnAsP", "space_group": "I2_12_12_1", "property": "point defect", "of": {"defect": "As on P's site"}, "method": {"name": "HSE06 supercell at one k-point, with the atoms held where r²SCAN+rVV10 left them after a search in PBEsol, and corrected for its size", "program": "VASP 6.6.1, with our DFT code for the band gap and the permittivities, and pydefect 0.10.1 for the correction", "known_error": "This sort of defect wasn't checked systematically, but donors' levels deeper than 0.1 eV were 0.3 eV from measured ones on average, and anion vacancies' 0.5 eV."}, "notes": ["An electron that might trap itself beside it wasn't sought. Only the nearest neighbours are listed, so longer bonds may be left out."], "caution": "Some of these results are doubtful; see the notes after them.", "structure": {"cell": {"a": 5.967, "b": 6.04, "c": 11.78}, "sites": [["Cd", "4c", 0, 0.25, 0.1157], ["Sn", "4c", 0, 0.25, 0.6237], ["As", "4a", 0.2479, 0, 0.25], ["P", "4b", 0.25, 0.5122, 0]], "relaxed_in": "r²SCAN+rVV10", "starting_structure": "a calculated one, made by putting other elements into a structure from the Materials Project or the Crystallography Open Database and relaxing it with the learned potential PET-OMat"}, "values": {"host_band_gap_eV": 0.75, "stable_charges": [0], "transition_levels": []}, "ground_state": {"method": "r²SCAN+rVV10", "program": "our DFT code", "energy_above_hull_meV_per_atom": 4, "magnetic_order": "none"}, "notes_on_the_results": {"notes": ["Charges from +2 to −2 were calculated, in a supercell of 48 atoms whose images lie 11.2 Å apart. There, at one mean-value k-point, away from Γ, VASP relaxed 14 defect structures with PBEsol, and then, with r²SCAN+rVV10, the best at each charge that the defect held. A relaxation stops, often at its first step in the second functional, once it is predicted to gain under 4 meV more in the first or 8 meV in the second, and that gain is counted. One that runs out of steps may have up to 50 meV left. The size correction (after Kumagai and Oba) uses a static permittivity of 13.5 to 14.3 by axis, from our DFT code's perturbation theory with r²SCAN. That functional gives this crystal a direct gap of only 0.42 eV, so the permittivity is a rough one, from a coarse k-mesh that avoids the points of high symmetry.", "VASP then ran HSE06 on one of the defect's structures and on the perfect cell, with the atoms held. Those are the states that were stable in r²SCAN or might become so, and the hybrid hasn't tested any other charge. The valence-band top is the perfect cell's highest level, moved by r²SCAN's step from its k-point to the true top, and the gap of 0.7 eV is HSE06's by our DFT code. These values leave out spin–orbit coupling, which narrows the ground state's gap by 0.04 eV.", "The defect is neutral at every Fermi level, with no level found in the gap. No positive state was found to be stable in the gap. No negative state was found to be stable in the gap.", "Counting from the valence-band top, the study from r²SCAN+rVV10's energies, in the same gap, has no level in the gap.", "At a charge of 0, it has 2 Sn at 2.60 Å and 2 Cd at 2.64 Å, where P had 2 Sn at 2.53 Å and 2 Cd at 2.57 Å.", "Another form of this crystal is 2 meV per atom lower, so this one may be unstable to a distortion that this supercell can't hold.", "The remaining notes are on the crystal's structure and ground state.", "In r²SCAN+rVV10, a gap as narrow as this crystal's is often half the real one, or less."]}, "run_times": {"this_property": ["Our DFT code, r²SCAN single point, 2 runs (8 atoms): 11 s (48 k-points) and 15 s (200 k-points) on 4 vCPUs (AMD EPYC).", "Our DFT code, r²SCAN single point with band energies (8 atoms, 135 k-points, bands at 115 k-points): 12 s on 16 vCPUs (AMD EPYC).", "Our DFT code, r²SCAN single point with band energies, 2 runs (8 atoms, bands at 4 k-points): 9 s (5×5×5 k-mesh) and 16 s (135 k-points) on 4 vCPUs (AMD EPYC).", "Our DFT code, HSE06 single point (8 atoms, 75 k-points): 52 s on 16 vCPUs (AMD EPYC).", "Our DFT code, r²SCAN DFPT permittivity and Born charges with their ground state (8 atoms, 48 k-points): 4.8 min on 4 vCPUs (AMD EPYC).", "Our DFT code, r²SCAN DFPT Γ-point phonons with their ground state (8 atoms, 48 k-points): 12 min on 16 vCPUs (AMD EPYC).", "pydefect, finite-size charge corrections, 13 runs: 2 s each on 4 vCPUs (AMD EPYC), summing to 26 s.", "Its runs, timed or not, include those on the perfect crystal, and the semilocal search for the defect's structures."]}}